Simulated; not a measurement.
{"material": "amorphous SiO₂/largely crystalline HfO₂ with an oxide layer of 75% Te and 25% Zr", "family": "dipole layers between amorphous silica and largely crystalline hafnia", "design": {"dopant": "Te", "codopant": "Zr", "share": 25}, "added_cations_1e14_per_cm2": {"Te": 5.44, "Zr": 1.81}, "method": "Learned potentials made this structure. NEP89 quenched the two films, and PET-MAD relaxed them, and then, with every mass set to 25 u, melted the middle of the stack at 5000 K, held it at 3200 K for 4.5 ps, cooled it to 1400 K in 9 ps and then to 100 K, and relaxed it. r²SCAN at 500 eV (PAW, Γ point, dipole correction) then relaxed it for up to 12 steps, towards 0.12 eV/Å. Atoms tagged 0 stayed where the potentials put them, and those tagged 2 moved as one body. The undoped stacks' and crystalline oxides' values were calculated beforehand in the DFT code, with the same PAW files. A threshold shift is the vacuum step of a blank, which is the same stack with a layer of HfO₂, less this stack's.", "check_against_measurements": "This method missed its check: for six elements, differences between mean shifts were 0.32 V off, where 0.25 was allowed and predicting no change gives 0.44. That supports a large change's direction, and not its size. The other quantities are unchecked. No measured shift was compared for Te. No measured shift was compared for Zr.", "limits": "There is no silicon channel, gate metal or fixed charge, and the layer was put at the interface by hand. The potentials have no explicit long-range electrostatics. PET-MAD's energies favour large dipoles more than r²SCAN's do, so it probably exaggerates differences between layers. The slab's free faces can set its gap. The melt's height is fixed by an assumed volume for each oxide, which the added thickness mostly repeats.", "note": "This is one small glass. Its step scatters from glass to glass by 0.6 to 1.2 V, depending on the layer, so only the mean of many is a prediction. A state's shares are as the DFT code divides it among the atoms, and another division would give other shares.", "zero_of_the_shifts": "The blank only adds HfO₂ to HfO₂, which should shift nothing, yet its vacuum step lies 0.26 ± 0.05 V from that of the stack with no layer, for an unknown cause. So the zero of these shifts is unsure by about that much, and those from the blank were mostly more negative than the measured ones.", "threshold_shift_of_all_cells_V": {"mean": -0.697, "standard_error": 0.067, "cells": 126, "mean_from_the_stack_with_no_layer": -0.439}, "r2SCAN": {"vacuum_step_hafnia_less_silica_eV": -0.741, "slab_gap_eV": 3.288, "highest_filled_state_shares": {"O": 0.95, "Si": 0.0, "Hf": 0.05, "Te": 0.0, "Zr": 0.0}, "lowest_empty_state_shares": {"O": 0.41, "Si": 0.01, "Hf": 0.01, "Te": 0.54, "Zr": 0.03}, "threshold_shift_V": -0.936, "largest_force_left_eV_per_angstrom": 0.078, "dopants": {"Te": {"effective_coordination_number": 3.09, "oxygen_bond_angstrom": 1.904, "share_of_its_oxygens_on_Si": 0.22, "share_of_its_oxygens_on_Hf": 0.44}, "Zr": {"effective_coordination_number": 5.5, "oxygen_bond_angstrom": 2.091, "share_of_its_oxygens_on_Si": 0.36, "share_of_its_oxygens_on_Hf": 0.27}}, "Si_O_Si_bridges": 44, "oxygens_on_one_Si": 8, "O_O_bonds": 0}, "structure_from_the_learned_potentials": {"cell_angstrom": [10.5, 10.5, 30.0], "elements": "O O O O Si O O Si Si Si O O Si O O O O Si Si O O O O O Si Si O Si O O O O O Si Si Si O Si Si Si Si O O O O O O Si O O O O O O O O O O Si Si Si O O Si O O Si O O O Si O O O Hf O O Hf O O O Hf O O Hf O Hf Hf O O O O Hf Hf Hf O O O Hf Hf O O O O O O O Hf Hf Hf Hf O O Hf Hf O O O O Hf O O Hf Hf O Hf O Hf O O O Hf O O O O O O Hf O O O O O O Te Te Te Te O O O O O O O O O O Te O Te O Zr O O O Zr", "tags": "010010111110011101101110100110101000000001110010011010100001000001101110212112121222212221121112211222222211111112221111121121121212121222221211111111111111111111111111", "positions_angstrom": [[6.782, 2.084, 7.54], [8.654, 8.539, 10.686], [2.41, 1.189, 8.337], [6.141, 0.869, 5.3], [1.109, 7.473, 11.695], [6.708, 7.78, 6.568], [5.126, 7.305, 12.346], [0.755, 2.817, 11.447], [0.046, 5.439, 9.798], [7.369, 0.366, 13.353], [3.17, 6.749, 14.195], [4.824, 8.987, 5.421], [7.979, 6.825, 6.986], [5.02, 2.393, 12.071], [4.478, 6.221, 9.922], [0.892, 6.756, 10.248], [10.348, 5.186, 8.222], [2.439, 0.541, 9.839], [8.293, 7.219, 9.881], [9.706, 1.882, 7.942], [1.473, 1.524, 10.75], [1.099, 9.289, 18.585], [9.046, 5.842, 10.345], [5.014, 4.557, 7.737], [5.241, 1.019, 11.234], [10.426, 5.354, 6.606], [1.465, 5.712, 6.154], [3.719, 7.741, 13.043], [2.033, 9.499, 9.446], [2.702, 5.34, 8.432], [2.799, 6.471, 17.241], [10.083, 3.88, 6.05], [0.617, 4.064, 10.415], [9.359, 0.531, 8.777], [7.016, 2.098, 5.927], [4.957, 0.007, 6.028], [5.346, 5.989, 5.478], [6.513, 0.741, 8.397], [1.21, 9.049, 8.06], [5.143, 7.518, 6.088], [9.977, 2.309, 6.396], [6.771, 7.012, 10.277], [9.016, 0.373, 17.102], [2.662, 7.893, 11.851], [9.336, 6.486, 6.111], [7.905, 10.429, 8.415], [6.993, 10.208, 14.769], [2.366, 6.455, 7.305], [0.948, 1.643, 6.061], [6.14, 0.157, 12.288], [6.134, 1.2, 9.893], [7.331, 5.355, 7.176], [3.829, 0.431, 10.691], [8.602, 1.874, 5.587], [4.013, 3.702, 10.133], [1.222, 7.476, 7.85], [6.362, 3.542, 5.527], [3.753, 7.246, 6.951], [2.174, 0.802, 6.741], [5.573, 6.383, 11.096], [5.979, 4.816, 6.456], [10.334, 9.829, 8.336], [5.356, 10.391, 7.626], [4.13, 4.898, 9.053], [1.809, 9.721, 6.713], [3.571, 4.616, 12.706], [4.549, 3.887, 11.692], [3.577, 0.885, 5.92], [1.396, 3.278, 12.826], [5.89, 4.86, 11.614], [9.472, 9.69, 11.421], [8.545, 7.534, 8.306], [7.668, 5.61, 22.874], [9.716, 7.88, 16.594], [2.416, 6.729, 23.17], [4.183, 6.977, 19.305], [8.714, 10.196, 12.752], [9.418, 1.477, 23.171], [9.383, 5.211, 17.181], [7.666, 8.136, 22.681], [6.005, 7.019, 21.062], [4.166, 4.145, 24.27], [4.158, 2.889, 22.687], [5.917, 8.102, 24.633], [2.416, 1.48, 23.171], [3.966, 9.229, 13.723], [5.918, 6.728, 23.165], [4.166, 9.394, 24.268], [2.419, 5.295, 24.7], [2.359, 4.252, 20.823], [7.638, 7.023, 19.072], [0.664, 8.135, 22.684], [7.669, 8.367, 20.559], [2.489, 0.485, 19.202], [4.187, 3.121, 20.586], [5.92, 5.293, 24.694], [0.665, 2.886, 22.689], [5.921, 1.752, 21.035], [5.83, 0.477, 19.288], [5.918, 1.478, 23.17], [9.418, 2.85, 24.642], [2.414, 8.102, 24.639], [5.917, 0.042, 24.696], [2.418, 0.044, 24.698], [4.166, 0.363, 22.878], [7.666, 2.886, 22.686], [7.561, 4.512, 19.099], [9.199, 5.742, 19.168], [7.642, 3.124, 20.586], [0.723, 2.975, 20.542], [4.137, 8.466, 20.592], [2.391, 1.434, 17.216], [9.526, 9.508, 20.515], [0.667, 9.391, 24.269], [7.668, 9.39, 24.267], [9.418, 0.04, 24.698], [5.892, 4.261, 20.92], [2.332, 6.964, 21.003], [5.906, 9.536, 20.765], [9.235, 0.547, 19.209], [7.585, 9.673, 18.915], [7.668, 0.361, 22.88], [2.58, 5.653, 19.352], [5.901, 5.715, 19.428], [9.416, 8.099, 24.636], [0.713, 8.285, 20.497], [7.597, 1.731, 19.135], [7.669, 4.144, 24.266], [2.276, 3.891, 15.635], [9.416, 5.293, 24.696], [4.113, 9.738, 18.921], [0.668, 4.142, 24.273], [2.416, 1.695, 20.962], [5.916, 2.853, 24.638], [0.758, 6.2, 15.442], [0.668, 0.359, 22.879], [0.669, 5.608, 22.88], [2.416, 2.853, 24.643], [9.419, 6.727, 23.167], [4.158, 8.138, 22.684], [9.433, 6.991, 20.956], [4.166, 5.612, 22.879], [9.641, 4.239, 20.437], [0.552, 1.479, 19.111], [5.813, 5.929, 17.333], [7.541, 9.744, 16.709], [3.997, 9.715, 15.564], [9.391, 6.206, 15.606], [4.394, 6.187, 16.166], [4.218, 4.488, 19.039], [4.915, 8.114, 16.117], [9.568, 4.118, 14.364], [2.345, 9.534, 20.771], [9.512, 0.474, 10.397], [0.332, 8.918, 11.856], [2.274, 9.099, 15.961], [9.677, 2.488, 11.896], [4.198, 1.726, 19.137], [0.693, 6.733, 18.935], [8.501, 3.536, 12.951], [9.382, 1.765, 21.027], [1.232, 2.875, 16.865], [0.751, 6.303, 12.757], [1.876, 4.961, 13.82], [6.048, 0.305, 17.184], [1.411, 3.937, 18.499], [7.663, 1.973, 13.665], [1.164, 7.879, 17.124]]}, "structure_after_r2SCAN": {"cell_angstrom": [10.5, 10.5, 30.0], "elements": "O O O O Si O O Si Si Si O O Si O O O O Si Si O O O O O Si Si O Si O O O O O Si Si Si O Si Si Si Si O O O O O O Si O O O O O O O O O O Si Si Si O O Si O O Si O O O Si O O O Hf O O Hf O O O Hf O O Hf O Hf Hf O O O O Hf Hf Hf O O O Hf Hf O O O O O O O Hf Hf Hf Hf O O Hf Hf O O O O Hf O O Hf Hf O Hf O Hf O O O Hf O O O O O O Hf O O O O O O Te Te Te Te O O O O O O O O O O Te O Te O Zr O O O Zr", "tags": "010010111110011101101110100110101000000001110010011010100001000001101110212112121222212221121112211222222211111112221111121121121212121222221211111111111111111111111111", "positions_angstrom": [[6.782, 2.084, 7.54], [8.704, 8.494, 10.701], [2.41, 1.189, 8.337], [6.141, 0.869, 5.3], [1.164, 7.437, 11.683], [6.708, 7.78, 6.568], [5.197, 7.241, 12.342], [0.779, 2.796, 11.417], [0.059, 5.417, 9.798], [7.426, 0.302, 13.312], [3.214, 6.714, 14.146], [4.824, 8.987, 5.421], [7.979, 6.825, 6.986], [5.058, 2.355, 12.054], [4.49, 6.211, 9.922], [0.914, 6.726, 10.239], [10.348, 5.186, 8.222], [2.462, 0.522, 9.832], [8.319, 7.197, 9.878], [9.706, 1.882, 7.942], [1.494, 1.494, 10.742], [1.214, 9.126, 18.448], [9.058, 5.813, 10.343], [5.014, 4.557, 7.737], [5.271, 0.978, 11.224], [10.426, 5.354, 6.606], [1.465, 5.712, 6.154], [3.78, 7.703, 13.003], [2.05, 9.485, 9.432], [2.702, 5.34, 8.432], [2.933, 6.324, 17.088], [10.083, 3.88, 6.05], [0.644, 4.035, 10.377], [9.359, 0.531, 8.777], [7.016, 2.098, 5.927], [4.957, 0.007, 6.028], [5.346, 5.989, 5.478], [6.513, 0.741, 8.397], [1.21, 9.049, 8.06], [5.143, 7.518, 6.088], [9.977, 2.309, 6.396], [6.789, 7.003, 10.24], [9.131, 0.203, 16.948], [2.727, 7.838, 11.806], [9.336, 6.486, 6.111], [7.905, 10.429, 8.415], [7.046, 10.093, 14.695], [2.366, 6.455, 7.305], [0.948, 1.643, 6.061], [6.205, 0.111, 12.236], [6.141, 1.212, 9.882], [7.331, 5.355, 7.176], [3.853, 0.4, 10.683], [8.602, 1.874, 5.587], [4.023, 3.684, 10.115], [1.222, 7.476, 7.85], [6.362, 3.542, 5.527], [3.753, 7.246, 6.951], [2.174, 0.802, 6.741], [5.616, 6.344, 11.069], [5.979, 4.816, 6.456], [10.334, 9.829, 8.336], [5.356, 10.391, 7.626], [4.13, 4.898, 9.053], [1.809, 9.721, 6.713], [3.656, 4.582, 12.689], [4.604, 3.847, 11.658], [3.577, 0.885, 5.92], [1.431, 3.272, 12.782], [5.949, 4.81, 11.541], [9.536, 9.655, 11.405], [8.545, 7.534, 8.306], [7.799, 5.446, 22.718], [9.828, 7.759, 16.464], [2.547, 6.565, 23.015], [4.31, 6.815, 19.153], [8.795, 10.159, 12.743], [9.549, 1.314, 23.016], [9.427, 5.094, 17.046], [7.797, 7.972, 22.526], [6.137, 6.853, 20.903], [4.297, 3.982, 24.115], [4.289, 2.725, 22.532], [6.047, 7.938, 24.478], [2.547, 1.316, 23.016], [4.043, 9.19, 13.667], [6.049, 6.564, 23.01], [4.296, 9.231, 24.113], [2.55, 5.131, 24.545], [2.479, 4.095, 20.665], [7.773, 6.872, 18.916], [0.794, 7.972, 22.529], [7.792, 8.201, 20.411], [2.608, 0.325, 19.057], [4.31, 2.966, 20.435], [6.05, 5.13, 24.538], [0.795, 2.722, 22.534], [6.051, 1.593, 20.881], [5.95, 0.319, 19.158], [6.048, 1.314, 23.015], [9.548, 2.687, 24.486], [2.545, 7.938, 24.484], [6.047, -0.122, 24.541], [2.548, -0.12, 24.542], [4.297, 0.199, 22.723], [7.797, 2.722, 22.531], [7.696, 4.357, 18.971], [9.325, 5.586, 19.045], [7.769, 2.958, 20.436], [0.846, 2.813, 20.395], [4.257, 8.301, 20.44], [2.53, 1.303, 17.06], [9.654, 9.341, 20.362], [0.797, 9.227, 24.114], [7.798, 9.226, 24.112], [9.548, -0.123, 24.543], [6.012, 4.099, 20.764], [2.461, 6.806, 20.844], [6.025, 9.371, 20.617], [9.364, 0.382, 19.061], [7.708, 9.514, 18.773], [7.798, 0.197, 22.724], [2.706, 5.49, 19.2], [6.028, 5.55, 19.277], [9.547, 7.935, 24.481], [0.84, 8.126, 20.356], [7.727, 1.567, 18.989], [7.799, 3.98, 24.111], [2.394, 3.756, 15.528], [9.547, 5.129, 24.54], [4.227, 9.573, 18.765], [0.798, 3.979, 24.118], [2.534, 1.536, 20.804], [6.046, 2.69, 24.483], [0.835, 6.018, 15.401], [0.798, 0.196, 22.723], [0.8, 5.444, 22.725], [2.546, 2.689, 24.488], [9.55, 6.563, 23.012], [4.289, 7.974, 22.529], [9.561, 6.826, 20.805], [4.297, 5.448, 22.724], [9.775, 4.074, 20.295], [0.678, 1.322, 18.945], [5.949, 5.803, 17.18], [7.651, 9.588, 16.589], [4.103, 9.624, 15.516], [9.465, 6.098, 15.498], [4.532, 6.081, 16.04], [4.34, 4.328, 18.882], [5.02, 8.002, 15.992], [9.579, 4.001, 14.341], [2.468, 9.38, 20.626], [9.531, 0.447, 10.392], [0.408, 8.895, 11.828], [2.394, 8.978, 15.871], [9.701, 2.473, 11.851], [4.318, 1.564, 18.995], [0.82, 6.569, 18.781], [8.517, 3.463, 12.93], [9.512, 1.594, 20.865], [1.349, 2.713, 16.719], [0.797, 6.279, 12.752], [1.966, 4.921, 13.796], [6.172, 0.148, 17.068], [1.518, 3.776, 18.334], [7.709, 1.904, 13.639], [1.274, 7.729, 16.988]]}, "run_times": ["melt and quench of 2 cells with the learned potential PET-MAD, 64 runs (168 atoms): 2,189 to 7,628 s each on 4 vCPUs (AMD EPYC, Intel Xeon).", "r²SCAN relaxation, 128 runs (168 atoms): 124 to 956 s each on 16 vCPUs (AMD EPYC, Intel Xeon).", "HSE06 single point, 3 runs (168 atoms): 392 to 545 s each on 16 vCPUs (AMD EPYC)."]}